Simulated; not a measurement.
{"formula": "La2Zr2O7", "space_group": "Fd-3m", "property": "the elastic constants, and the bulk, shear and Young's moduli", "method": {"name": "small strains, starting from the crystal as relaxed in SCAN", "program": "VASP 6.6.1", "run_in": "SCAN", "as_run": ["VASP strained the relaxed crystal, in SCAN."], "in_general": "The cell is strained slightly along each independent direction, its atoms are relaxed, and the elastic constants are read from the stresses, in the ground state's own method and magnetic order. The moduli are Hill's means for a dense polycrystal at 0 K. They say how a perfect crystal gives at first, and nothing of when it yields or breaks. Our DFT code, VASP or ABINIT gives the forces and stresses, and our own scripts fit the constants to them. Outside our DFT code they also relax the atoms, and they correct VASP's stress for its cutoff."}, "notes": ["VASP strained the relaxed crystal, in SCAN."], "structure": {"origin_choice": 2, "cell": {"a": 10.798}, "sites": [["La", "16c", 0, 0, 0], ["Zr", "16d", 0.5, 0.5, 0.5], ["O", "8a", 0.125, 0.125, 0.125], ["O", "48f", 0.4184, 0.125, 0.125]], "relaxed_in": "SCAN", "starting_structure": "a measured one from the Crystallography Open Database"}, "values": {"bulk_modulus_in_GPa": 170, "shear_modulus_in_GPa": 88, "Young's_modulus_in_GPa": 226}, "notes_on_the_results": {"notes": ["Elastic constants in GPa (atoms relaxed under strains of about 1%): C₁₁ = 283, C₁₂ = 113, C₄₄ = 90.9.", "A polycrystal, by Hill's mean: bulk modulus 170 GPa, shear modulus 88.4 GPa, Young's modulus 226 GPa, Poisson's ratio 0.28."]}, "run_times": {"this_calculation": ["The learned potential PET-OMat, finite-difference Hessian to precondition DFT's relaxation, 2 runs (22 atoms): 12 to 13 s each on 4 vCPUs (AMD EPYC).", "VASP, SCAN relaxation in a fixed cell for the elastic constants, 2 runs (22 atoms, 4×4×4 k-mesh): 54 min (7 steps) and 58 min (5 steps) on 16 vCPUs (AMD EPYC).", "Together these used 30 vCPU-hours."]}}